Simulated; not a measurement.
{"material": "amorphous C₆₀H₄₀ at 2.391 g/cm³", "nominal_atomic_percent": {"C": 60.0, "H": 40.0}, "how_its_cells_were_made": "Learned potentials (NEPs) cooled 6 melts of about 140 atoms (starting temperature 4000 K) at 8.8 to 140 K/ps, at the stated density. Of several coolings of each, the amorphous one of lowest energy was annealed by the learned potential PET-MAD. The amorphous ones were 6 from NEP89. VASP, in r²SCAN+rVV10 without spin, then relaxed each glass's atoms at 0 K. Springs hindered gas molecules from forming while it was hot. The density is an input. So fast a quench leaves far more dangling bonds than a real film has, and the composition may really crystallise or unmix.", "cell": "Number 1 of 6. One cell's values scatter about the glass's.", "atoms_in_the_cell": {"C": 84, "H": 56}, "structure": {"method": "A learned potential's quench, last relaxed in r²SCAN+rVV10 by our DFT code.", "cubic_cell_side_angstrom": 9.045, "positions_angstrom": {"C": [[6.63, 5.68, 7.96], [5.32, 8.26, 1.12], [5.34, 2.68, 6.08], [2.0, 4.34, 1.3], [3.84, 7.68, 4.02], [6.57, 5.39, 5.56], [3.03, 8.85, 2.07], [1.26, 7.48, 2.92], [8.8, 3.11, 8.33], [7.57, 1.4, 5.23], [8.28, 4.7, 0.88], [8.15, 3.26, 0.58], [5.26, 4.41, 3.64], [3.27, 5.76, 7.31], [1.79, 6.1, 7.27], [7.02, 5.28, 1.3], [0.36, 8.29, 4.96], [6.07, 5.37, 0.2], [2.81, 1.16, 8.21], [3.64, 5.83, 8.83], [6.11, 8.52, 5.47], [7.83, 5.99, 5.37], [6.35, 8.5, 0.29], [8.83, 8.9, 7.31], [4.46, 3.94, 1.39], [0.84, 0.07, 0.26], [3.91, 0.59, 8.8], [0.25, 5.0, 3.43], [7.32, 0.11, 5.98], [5.04, 0.82, 7.93], [1.47, 1.36, 8.78], [3.08, 5.53, 4.58], [7.68, 6.59, 7.78], [4.08, 6.76, 6.45], [1.73, 3.13, 3.72], [4.07, 8.95, 1.0], [3.03, 5.18, 3.14], [5.61, 0.35, 4.4], [8.12, 6.81, 6.47], [8.54, 8.16, 6.09], [4.18, 0.5, 2.53], [4.92, 8.58, 3.39], [6.09, 5.05, 6.83], [8.54, 0.94, 2.22], [8.46, 3.8, 3.56], [0.03, 1.71, 5.15], [7.44, 0.48, 7.42], [3.24, 1.77, 7.0], [5.78, 7.78, 2.42], [0.68, 2.28, 7.87], [8.6, 0.39, 0.89], [4.61, 1.66, 6.87], [6.83, 1.11, 3.93], [0.86, 2.41, 6.38], [6.24, 0.19, 8.19], [5.54, 5.56, 4.51], [1.69, 7.53, 7.72], [0.88, 0.57, 4.64], [3.09, 4.31, 5.38], [2.63, 3.16, 4.91], [5.53, 2.83, 1.3], [4.23, 6.42, 4.91], [4.25, 4.38, 2.81], [3.56, 4.4, 6.76], [7.26, 8.06, 2.37], [0.46, 8.12, 8.31], [0.43, 3.71, 5.79], [2.27, 0.81, 5.16], [2.51, 5.75, 0.87], [0.34, 3.04, 4.43], [5.04, 4.0, 6.9], [3.12, 3.38, 1.0], [8.43, 7.26, 8.93], [2.78, 7.56, 2.81], [6.82, 2.57, 5.87], [1.71, 4.45, 2.87], [2.31, 2.1, 5.91], [7.58, 0.37, 2.92], [8.87, 6.03, 4.25], [0.57, 7.25, 4.17], [7.67, 8.21, 0.86], [3.17, 6.3, 2.13], [6.72, 2.79, 0.37], [4.78, 5.05, 0.4]], "H": [[1.1, 4.53, 5.91], [7.21, 6.26, 1.68], [4.86, 2.8, 5.11], [3.64, 7.74, 6.53], [1.57, 1.94, 0.65], [3.36, 8.27, 4.76], [1.67, 6.37, 0.58], [8.17, 3.32, 2.66], [1.89, 2.26, 3.08], [5.61, 6.72, 2.5], [2.21, 0.48, 1.92], [9.03, 4.95, 1.62], [7.81, 7.32, 2.94], [4.88, 1.04, 4.79], [5.04, 6.86, 6.92], [6.37, 7.57, 5.04], [5.05, 3.68, 7.94], [7.58, 1.53, 7.53], [8.19, 1.14, 0.24], [0.02, 1.81, 2.54], [8.93, 6.54, 0.5], [1.22, 5.4, 7.88], [8.39, 3.83, 7.65], [8.62, 5.13, 9.0], [8.5, 4.02, 6.08], [6.09, 6.18, 3.81], [2.18, 6.11, 4.81], [1.91, 8.13, 6.85], [3.99, 6.86, 8.94], [0.92, 6.74, 2.21], [6.61, 4.74, 2.13], [2.99, 2.44, 1.53], [6.43, 3.1, 8.43], [4.97, 1.99, 0.93], [0.44, 0.64, 7.02], [3.11, 3.14, 8.99], [6.13, 3.83, 3.4], [2.99, 0.87, 4.36], [0.96, 0.63, 3.57], [0.84, 8.41, 2.55], [7.02, 3.4, 5.22], [6.55, 2.06, 3.5], [2.98, 3.71, 7.37], [1.37, 6.05, 6.28], [5.37, 8.38, 6.23], [1.18, 4.02, 0.68], [1.52, 8.61, 0.9], [6.81, 1.72, 0.27], [2.51, 7.75, 8.39], [4.21, 6.39, 1.89], [2.57, 0.02, 5.83], [4.2, 1.56, 2.72], [5.85, 2.54, 2.28], [7.57, 4.11, 4.07], [8.66, 2.65, 1.3], [7.3, 2.85, 6.79]]}}, "density": {"method": "It's an input.", "g_per_cm3": 2.39}, "pressure": {"method": "The static pressure at that density, in r²SCAN+rVV10 by our DFT code.", "known_error": "It was within 1.5 GPa of VASP's in 19 films. It depends on the quench, and isn't a prediction of a deposited film's stress.", "caution": "Some of these results are doubtful; see the notes after them.", "gpa": 25.0, "notes_on_the_results": {"caution": ["At this density the quenched network is strongly compressed, so the values below aren't those of a film that is free of stress."]}}, "thermal_conductivity": {"method": "Calculated by the harmonic theory of Allen and Feldman, in r²SCAN+rVV10 without spin, by our plane-wave PAW DFT code. That relaxed the cell's atoms again at its volume, to 0.003 eV/Å, and found its force constants by perturbation theory, at 500 eV and the k-point (¼, ¼, ¼). They were interpolated to 4×4×4 wavevectors, with the long-ranged forces of the Born charges. A mode's diffusivity sums its couplings to the others by the heat flux, and we gave that sum's delta function a Gaussian's standard deviation of 2.7 meV, which is four spacings of the lower half of the modes. The modes have Bose–Einstein statistics, and the structure is frozen at every temperature. Anharmonicity, the long free paths of sound waves, any electrons' heat and a film's interfaces are left out.", "known_error": "It failed its check, and can read far too low. For 17 films of silicon nitride, silicon and carbon at room temperature, it gave a median 0.7 of the measured value, and 0.4 to 1.0 for eight in ten. It told them apart no better than one constant does. Hydrogenated silicon came out at a third of the measured value, and a bulk diamond-like carbon at under a tenth. Three carbon films read 0.8 to 1.5 at room temperature, and 0.4 to 0.9 at 100 K.", "cautions": ["Some of these results are doubtful; see the notes after them."], "at_300_k_w_per_m_k": 1.39, "along_x_y_and_z_at_300_k_w_per_m_k": [1.46, 1.16, 1.56], "by_temperature_w_per_m_k": {"100 K": 0.378, "150 K": 0.672, "200 K": 0.946, "250 K": 1.19, "300 K": 1.39, "400 K": 1.71, "500 K": 1.94, "600 K": 2.1}, "notes_on_the_results": {"cautions": ["In this cell, halving or doubling the Gaussian changes the value at 100 K by 30%."]}}, "dielectric_response": {"method": "Perturbation theory in r²SCAN+rVV10 by our DFT code, on a shifted 2×2×2 mesh, with the ions' part from the harmonic modes at Γ. One soft mode can dominate that part in a cell.", "known_error": "These weren't checked against measurements, and defect levels in a quenched cell's gap can inflate them. In 16 cells the electronic constant was a median 7% above that of a method in VASP, and the static one 11%.", "electronic_dielectric_constant": 5.45, "static_dielectric_constant": 5.7, "mean_born_charges_e": {"C": -0.03, "H": 0.04}}, "run_times": ["r²SCAN+rVV10 relaxation, perturbation theory with a field and Allen–Feldman sums in our DFT code (140 atoms): 583 s on 16 vCPUs (AMD EPYC)."]}